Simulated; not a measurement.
{"formula": "Ba2PbIrO6", "space_group": "C2/m", "property": "electric field gradients and quadrupole couplings", "method": {"name": "r²SCAN", "program": "dft", "known_error": "These runs use the DFT code's usual PAW data, as the ground state did."}, "notes": ["The gradients are for atoms at rest. Vzz is the tensor's principal value of largest size. A coupling is the size of eQVzz/h, for the isotope's tabulated quadrupole moment Q (Stone, IAEA, INDC(NDS)-0833, 2021). A site's number counts its element's sites in the structure's order.", "Spin–orbit coupling is left out, which can move the gradients at and beside Pb and Ir. In our tests it moved some heavy elements' by next to nothing, and Bi's in Bi₂Se₃ by over half.", "We haven't compared a gradient at Pb with measurement, so the known error doesn't cover it.", "The gradients are those of the magnetic state, whose order, uneven filling of the orbitals or slight distortion can give a site a gradient or an asymmetry that the structure's symmetry forbids. Where it makes a site's atoms differ, the largest is given. An NQR line leaves out the hyperfine field of that order, which would split it.", "The gradient at Ir depends on how its open d shell is filled, which spin–orbit coupling, left out here, can change. In our tests on four salts of Fe with nearly degenerate d orbitals, the splittings were mostly 1.6 to 3 times too large.", "The remaining notes are on the crystal's structure and ground state.", "The ground state's two gaps alone don't show whether spin–orbit coupling has inverted the bands.", "With spin–orbit coupling a gap in r²SCAN is usually too narrow, unless the bands are inverted, so it needn't be nearer the real one than the gap without.", "The magnetic orders were compared without spin–orbit coupling, which is strong on Ir, and can change which is lowest.", "r²SCAN can choose the wrong magnetic order, or give one to a crystal that really has none."], "caution": "Some of these results are doubtful; see the notes after them.", "structure": {"cell": {"a": 10.423, "b": 6.004, "c": 6.185, "beta": 124.68}, "sites": [["Ba", "4i", 0.2459, 0, 0.7393], ["Pb", "2a", 0, 0, 0], ["Ir", "2d", 0, 0.5, 0.5], ["O", "4i", 0.2816, 0, 0.2068], ["O", "8j", 0.0432, 0.2726, 0.327]], "relaxed_in": "r²SCAN", "starting_structure": "a calculated one, made by putting other elements into a structure from the Materials Project or the Crystallography Open Database and relaxing it with the learned potential PET-OMat"}, "values": {"sites": {"Ba": {"Vzz_1e21_V_per_m2": 6.1, "asymmetry": 0.92, "isotope": "137Ba", "quadrupole_coupling_size_MHz": 34.8, "highest_NQR_line_MHz": 19.7}, "Pb": {"Vzz_1e21_V_per_m2": -1.47, "asymmetry": 0.87}, "Ir": {"Vzz_1e21_V_per_m2": 1.99, "asymmetry": 0.62, "Vzz_axis": "along b", "isotope": "191Ir", "quadrupole_coupling_size_MHz": 39.2, "highest_NQR_line_MHz": 20.8}, "O1": {"Vzz_1e21_V_per_m2": 8.33, "asymmetry": 0.03, "isotope": "17O", "quadrupole_coupling_size_MHz": 5.15, "highest_NQR_line_MHz": 1.55}, "O2": {"Vzz_1e21_V_per_m2": 8.19, "asymmetry": 0.01, "isotope": "17O", "quadrupole_coupling_size_MHz": 5.07, "highest_NQR_line_MHz": 1.52}}}, "ground_state": {"method": "r²SCAN", "program": "dft", "energy_above_hull_meV_per_atom": 32, "magnetic_order": "antiferromagnetic"}, "notes_on_the_results": {"notes": ["By Löwdin's projections in the DFT code, Ir's d orbitals hold 6.55 electrons, and dxy + dx²−y² − (dxz + dyz)/2 − dz² is +0.01, with z along the axis of Vzz. These counts move charge from anions to cations, so they compare only between sites with like neighbours, and to about 0.03 electron. A positive imbalance makes Vzz more positive, but uneven p orbitals, which aren't counted, often outweigh it.", "The gradient at Ir is less sure than the known error says.", "Where the asymmetry is near 1, Vzz's sign and axis say little.", "The remaining notes are on the crystal's structure and ground state.", "Without a U, the gap in r²SCAN of a compound with moments on an open d shell can be several times too narrow."]}, "run_times": {"this_property": ["r²SCAN single point with electric field gradients (20 atoms, 108 k-points, spin-polarised): 68 s on 4 vCPUs (Intel Xeon).", "r²SCAN single point (20 atoms, 108 k-points, spin-polarised): 51 s on 16 vCPUs (Intel Xeon).", "Together these used 18 vCPU-minutes."]}}